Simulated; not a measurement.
{"formula": "CsCaCl3", "space_group": "Pm-3m", "property": "relaxed structure and ground state", "method": {"name": "vdW-DF2", "program": "VASP 6.6.1", "in_general": "The crystal is relaxed with density functional theory in VASP, a plane-wave PAW code, using vdW-DF2, a nonlocal van der Waals functional, with spin. DFT starts from a learned potential's guess (PET-MAD or PET-OMat) where that lies near the starting structure, and from the starting structure too where the guess goes far. A few collinear magnetic orders are tried wherever a moment survives, and the relaxation keeps the starting symmetry unless such an order lowers it. All this is at 0 K, for perfectly ordered crystals, without zero-point energy, spin–orbit coupling or a Hubbard U. VASP gives the energies, forces and stresses, and our own optimiser moves the atoms and the cell, with the stress corrected for the finite cutoff."}, "structure": {"cell": {"a": 5.48}, "sites": [["Cs", "1a", 0, 0, 0], ["Ca", "1b", 0.5, 0.5, 0.5], ["Cl", "3c", 0, 0.5, 0.5]], "relaxed_in": "vdW-DF2", "starting_structure": "the ideal cubic perovskite, at the Materials Project's calculated volume", "before_relaxation": {"space_group": "Pm-3m", "cell": {"a": 5.418}, "sites": [["Cs", "1a", 0, 0, 0], ["Ca", "1b", 0.5, 0.5, 0.5], ["Cl", "3c", 0, 0.5, 0.5]]}}, "values": {"volume_Å3_per_atom": 32.91, "density_g_per_cm3": 2.82, "formation_energy_eV_per_atom": -2.642, "band_gap_eV": 5.09, "least_direct_gap_eV": 5.3, "magnetic_order": "none"}, "notes_on_the_results": {"notes": ["Relaxed CsCaCl₃: space group Pm-3m, 5 atoms in the primitive cell, 32.91 Å³ per atom, 2.82 g/cm³", "Neighbours: Cs has 12 Cl at 3.87 Å [CsCl₁₂ cuboctahedron]. Ca has 6 Cl at 2.74 Å [CaCl₆ octahedron]. Cl has 2 Ca at 2.74 Å (180° apart) and 4 Cs at 3.87 Å.", "Formation energy: −2.642 eV per atom, from bcc Cs (space group Im-3m), fcc Ca (space group Fm-3m) and Cl₂ molecules.", "Magnetism: no moments survive from a start with parallel spins.", "Band gap (vdW-DF2): 5.09 eV, indirect, from R to Γ. The least direct gap is 5.30 eV, at Γ."]}, "run_times": {"this_calculation": ["The learned potential PET-MAD, first guess at the structure, which DFT may not use (5 atoms): 10 s on 4 vCPUs (AMD EPYC).", "VASP, vdW-DF2 single point, 2 runs (5 atoms): 24 s (32 k-points, spin-polarised, light settings) and 32 s (128 k-points) on 16 vCPUs (AMD EPYC).", "The learned potential PET-OMat, finite-difference Hessian to precondition DFT's relaxation (5 atoms): 10 s on 4 vCPUs (AMD EPYC).", "VASP, vdW-DF2 relaxation (5 atoms, 32 k-points, 4 steps): 63 s on 16 vCPUs (AMD EPYC).", "VASP, vdW-DF2 single point with band energies (5 atoms, 54 k-points, bands at 46 k-points): 80 s on 16 vCPUs (Intel Xeon).", "Together these used 54 vCPU-minutes."]}}